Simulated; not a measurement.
{"material": "amorphous SiO₂/largely crystalline HfO₂ with an oxide layer of 50% Ga and 50% Mo", "family": "dipole layers between amorphous silica and largely crystalline hafnia", "design": {"dopant": "Ga", "codopant": "Mo", "share": 50}, "added_cations_1e14_per_cm2": {"Ga": 3.63, "Mo": 3.63}, "method": "Learned potentials made this structure. NEP89 quenched the two films, and PET-MAD relaxed them, and then, with every mass set to 25 u, melted the middle of the stack at 5000 K, held it at 3200 K for 4.5 ps, cooled it to 1400 K in 9 ps and then to 100 K, and relaxed it. r²SCAN at 500 eV (PAW, Γ point, dipole correction) then relaxed it for up to 12 steps, towards 0.12 eV/Å. Atoms tagged 0 stayed where the potentials put them, and those tagged 2 moved as one body. The undoped stacks' and crystalline oxides' values were calculated beforehand in the DFT code, with the same PAW files. A threshold shift is the vacuum step of a blank, which is the same stack with a layer of HfO₂, less this stack's.", "check_against_measurements": "This method missed its check: for six elements, differences between mean shifts were 0.32 V off, where 0.25 was allowed and predicting no change gives 0.44. That supports a large change's direction, and not its size. The other quantities are unchecked. No measured shift was compared for Ga. No measured shift was compared for Mo.", "limits": "There is no silicon channel, gate metal or fixed charge, and the layer was put at the interface by hand. The potentials have no explicit long-range electrostatics. PET-MAD's energies favour large dipoles more than r²SCAN's do, so it probably exaggerates differences between layers. The slab's free faces can set its gap. The melt's height is fixed by an assumed volume for each oxide, which the added thickness mostly repeats.", "note": "This is one small glass. Its step scatters from glass to glass by 0.6 to 1.2 V, depending on the layer, so only the mean of many is a prediction. A state's shares are as the DFT code divides it among the atoms, and another division would give other shares.", "zero_of_the_shifts": "The blank only adds HfO₂ to HfO₂, which should shift nothing, yet its vacuum step lies 0.26 ± 0.05 V from that of the stack with no layer, for an unknown cause. So the zero of these shifts is unsure by about that much, and those from the blank were mostly more negative than the measured ones.", "threshold_shift_of_all_cells_V": {"mean": -0.004, "standard_error": 0.075, "cells": 128, "mean_from_the_stack_with_no_layer": 0.261}, "r2SCAN": {"vacuum_step_hafnia_less_silica_eV": -0.653, "slab_gap_eV": 2.197, "highest_filled_state_shares": {"Si": 0.0, "O": 0.95, "Hf": 0.05, "Mo": 0.0, "Ga": 0.0}, "lowest_empty_state_shares": {"Si": 0.0, "O": 0.39, "Hf": 0.03, "Mo": 0.58, "Ga": 0.0}, "threshold_shift_V": -1.488, "largest_force_left_eV_per_angstrom": 0.096, "dopants": {"Ga": {"effective_coordination_number": 4.02, "oxygen_bond_angstrom": 1.857, "share_of_its_oxygens_on_Si": 0.47, "share_of_its_oxygens_on_Hf": 0.47}, "Mo": {"effective_coordination_number": 3.89, "oxygen_bond_angstrom": 1.771, "share_of_its_oxygens_on_Si": 0.25, "share_of_its_oxygens_on_Hf": 0.31}}, "Si_O_Si_bridges": 36, "oxygens_on_one_Si": 24, "O_O_bonds": 0}, "structure_from_the_learned_potentials": {"cell_angstrom": [10.5, 10.5, 30.0], "elements": "Si Si O O O Si O Si Si O O Si O O Si O O O O O O Si O O Si Si Si Si O O O Si O O O O Si O Si O O O O O Si O O O Si O O Si O Si O O Si O O O Si O Si O O O O O Si O Si O Hf O Hf O O O O O O O O O Hf Hf Hf Hf O O O O O O O Hf Hf Hf O O O O O Hf Hf O O O O Hf O Hf O O O Hf O Hf Hf O Hf O O Hf O O O O Hf Hf Hf O Hf O O O O O Hf O Hf O O O Mo O O O Mo O O O O Mo O O Ga O Ga O O Ga Mo O O O O O O Ga", "tags": "11010011101110000100101101000010011000100000001101111100010111110011101111111111112121212122211211222122222122221212212212121221212111212111122211111111111111111111111111", "positions_angstrom": [[2.395, 3.729, 19.687], [5.627, 7.461, 9.603], [6.332, 1.3, 5.316], [7.409, 1.214, 12.575], [5.314, 8.679, 8.523], [4.929, 1.329, 6.17], [6.601, 9.402, 13.16], [8.934, 4.102, 10.518], [2.761, 1.714, 14.186], [9.841, 3.925, 7.043], [4.188, 8.199, 12.856], [0.081, 7.178, 17.67], [9.752, 2.767, 11.102], [1.359, 10.039, 5.562], [8.41, 9.022, 7.51], [3.289, 8.158, 5.743], [5.456, 6.79, 6.539], [9.804, 5.47, 10.671], [3.045, 9.826, 7.755], [9.927, 9.384, 7.081], [4.398, 6.483, 10.114], [8.284, 3.799, 7.504], [1.832, 1.616, 10.859], [4.937, 3.864, 17.424], [10.483, 0.13, 6.208], [0.53, 6.598, 10.656], [7.74, 1.018, 6.09], [6.879, 6.454, 7.234], [4.402, 2.863, 6.25], [0.426, 1.409, 7.078], [10.232, 0.344, 9.947], [3.821, 6.833, 6.522], [3.861, 0.31, 5.479], [8.925, 10.31, 14.16], [3.973, 9.511, 19.292], [8.003, 7.577, 6.905], [0.567, 2.962, 7.469], [3.082, 6.84, 8.0], [0.386, 1.832, 10.273], [7.867, 2.301, 7.077], [8.279, 9.181, 9.102], [9.19, 0.723, 5.336], [6.716, 6.516, 8.853], [3.444, 5.372, 5.895], [4.472, 10.071, 8.529], [1.948, 3.514, 6.895], [9.993, 8.64, 17.2], [4.209, 10.457, 10.085], [2.856, 9.693, 6.125], [1.442, 2.316, 13.471], [2.374, 1.17, 15.722], [3.263, 5.791, 9.177], [6.179, 8.068, 10.986], [9.062, 0.877, 15.402], [8.104, 3.951, 9.096], [0.556, 2.949, 9.087], [3.469, 4.04, 6.845], [8.807, 9.512, 11.658], [7.447, 10.14, 6.872], [1.064, 4.652, 19.934], [7.984, 10.179, 12.869], [6.392, 6.868, 13.323], [1.047, 5.445, 15.14], [4.876, 2.401, 11.518], [3.98, 4.497, 8.35], [5.157, 0.792, 7.703], [2.35, 6.145, 14.492], [10.422, 8.02, 10.044], [5.754, 8.175, 12.53], [7.414, 4.981, 6.809], [9.496, 9.388, 10.181], [1.792, 5.804, 9.906], [0.396, 6.479, 20.505], [1.118, 7.104, 12.069], [7.575, 1.173, 20.652], [5.926, 7.734, 21.065], [9.431, 7.798, 21.028], [2.433, 7.542, 20.927], [7.67, 7.941, 18.83], [5.737, 7.842, 16.108], [0.586, 6.412, 16.353], [9.433, 2.412, 21.045], [2.401, 9.471, 24.676], [6.204, 9.788, 17.866], [2.399, 2.787, 23.15], [5.79, 3.614, 19.342], [5.898, 8.036, 23.156], [8.387, 9.595, 18.111], [4.149, 6.633, 22.67], [6.086, 5.318, 20.466], [9.4, 9.467, 24.68], [7.649, 9.155, 22.863], [2.398, 1.411, 24.623], [7.479, 4.748, 18.405], [1.276, 7.548, 18.765], [4.151, 0.122, 24.247], [2.334, 7.769, 13.444], [0.92, 2.573, 17.048], [2.4, 6.661, 24.625], [0.649, 9.154, 22.86], [0.652, 6.634, 22.669], [0.141, 2.252, 18.903], [0.649, 3.904, 22.857], [5.899, 2.788, 23.15], [7.65, 0.12, 24.248], [2.397, 4.22, 24.677], [7.648, 6.635, 22.669], [1.357, 10.331, 18.461], [4.148, 1.384, 22.666], [7.65, 5.371, 24.249], [0.652, 1.383, 22.664], [9.4, 2.787, 23.15], [2.213, 10.428, 20.897], [5.901, 4.216, 24.679], [5.956, 2.564, 21.123], [4.149, 5.371, 24.251], [7.651, 1.383, 22.666], [1.512, 9.932, 16.417], [0.65, 5.37, 24.248], [9.4, 6.658, 24.623], [0.551, 1.068, 20.425], [4.15, 3.905, 22.862], [6.055, 10.469, 20.637], [9.4, 8.037, 23.154], [4.504, 1.998, 19.164], [4.153, 9.157, 22.859], [9.4, 1.407, 24.619], [10.39, 5.081, 14.033], [2.401, 8.037, 23.153], [4.256, 0.792, 20.597], [0.65, 0.122, 24.246], [7.561, 3.967, 11.5], [4.422, 6.504, 20.574], [4.632, 7.124, 18.575], [5.899, 9.465, 24.684], [9.131, 5.214, 20.784], [9.4, 4.218, 24.677], [2.247, 2.513, 20.817], [7.694, 6.713, 20.392], [5.101, 5.271, 15.237], [9.252, 3.808, 19.337], [5.901, 1.405, 24.617], [7.65, 3.905, 22.86], [5.897, 6.656, 24.625], [6.263, 6.494, 15.119], [6.941, 1.619, 9.911], [9.158, 2.353, 14.721], [3.433, 9.142, 16.74], [5.172, 2.911, 15.956], [9.749, 6.219, 18.652], [8.063, 0.403, 16.558], [3.368, 0.632, 13.137], [1.366, 3.922, 15.646], [6.634, 2.347, 11.374], [2.371, 3.261, 18.146], [9.121, 0.03, 19.766], [2.153, 9.035, 19.638], [5.168, 1.304, 16.422], [8.038, 4.322, 16.691], [1.452, 8.947, 14.703], [3.933, 2.852, 14.534], [3.445, 1.017, 11.34], [4.805, 8.757, 17.825], [7.59, 2.476, 19.147], [9.679, 3.719, 17.215], [6.913, 3.272, 15.63], [0.002, 0.801, 16.216], [3.732, 4.62, 19.973], [7.843, 5.91, 15.707], [0.056, 3.272, 14.042]]}, "structure_after_r2SCAN": {"cell_angstrom": [10.5, 10.5, 30.0], "elements": "Si Si O O O Si O Si Si O O Si O O Si O O O O O O Si O O Si Si Si Si O O O Si O O O O Si O Si O O O O O Si O O O Si O O Si O Si O O Si O O O Si O Si O O O O O Si O Si O Hf O Hf O O O O O O O O O Hf Hf Hf Hf O O O O O O O Hf Hf Hf O O O O O Hf Hf O O O O Hf O Hf O O O Hf O Hf Hf O Hf O O Hf O O O O Hf Hf Hf O Hf O O O O O Hf O Hf O O O Mo O O O Mo O O O O Mo O O Ga O Ga O O Ga Mo O O O O O O Ga", "tags": "11010011101110000100101101000010011000100000001101111100010111110011101111111111112121212122211211222122222122221212212212121221212111212111122211111111111111111111111111", "positions_angstrom": [[2.39, 3.03, 19.616], [5.617, 7.454, 9.604], [6.332, 1.3, 5.316], [7.508, 1.022, 12.642], [5.314, 8.679, 8.523], [4.929, 1.329, 6.17], [6.636, 9.195, 13.211], [8.931, 4.014, 10.529], [2.75, 1.206, 14.203], [9.841, 3.925, 7.043], [4.303, 7.805, 12.99], [0.048, 6.611, 17.651], [9.766, 2.674, 11.091], [1.359, 10.039, 5.562], [8.41, 9.022, 7.51], [3.289, 8.158, 5.743], [5.456, 6.79, 6.539], [9.793, 5.387, 10.667], [3.045, 9.826, 7.755], [9.927, 9.384, 7.081], [4.383, 6.473, 10.102], [8.284, 3.799, 7.504], [1.897, 1.631, 10.822], [4.967, 3.377, 17.384], [10.483, 0.13, 6.208], [0.52, 6.507, 10.628], [7.74, 1.018, 6.09], [6.879, 6.454, 7.234], [4.402, 2.863, 6.25], [0.426, 1.409, 7.078], [10.29, 0.277, 9.957], [3.821, 6.833, 6.522], [3.861, 0.31, 5.479], [8.999, 9.946, 14.163], [4.01, 8.79, 19.232], [8.003, 7.577, 6.905], [0.567, 2.962, 7.469], [3.082, 6.84, 8.0], [0.429, 1.787, 10.255], [7.867, 2.301, 7.077], [8.279, 9.181, 9.102], [9.19, 0.723, 5.336], [6.716, 6.516, 8.853], [3.444, 5.372, 5.895], [4.472, 10.071, 8.529], [1.948, 3.514, 6.895], [9.952, 8.069, 17.196], [4.219, 10.422, 10.073], [2.856, 9.693, 6.125], [1.396, 1.748, 13.501], [2.391, 0.603, 15.707], [3.254, 5.778, 9.166], [6.17, 8.006, 11.007], [9.106, 0.403, 15.487], [8.104, 3.951, 9.096], [0.556, 2.949, 9.087], [3.469, 4.04, 6.845], [8.826, 9.387, 11.636], [7.447, 10.14, 6.872], [1.059, 3.953, 19.86], [8.021, 9.959, 12.901], [6.619, 6.618, 13.232], [1.05, 4.997, 15.065], [4.96, 2.191, 11.636], [3.98, 4.497, 8.35], [5.157, 0.792, 7.703], [2.35, 5.725, 14.433], [10.427, 7.944, 10.03], [5.842, 7.935, 12.582], [7.414, 4.981, 6.809], [9.522, 9.325, 10.172], [1.77, 5.733, 9.843], [0.406, 5.781, 20.448], [1.15, 6.941, 12.042], [7.617, 0.456, 20.59], [5.943, 6.974, 20.988], [9.412, 7.046, 20.973], [2.448, 6.802, 20.876], [7.605, 7.261, 18.756], [5.609, 7.052, 15.991], [0.538, 5.908, 16.292], [9.468, 1.648, 20.981], [2.412, 8.658, 24.617], [6.146, 9.046, 17.615], [2.409, 1.974, 23.092], [5.771, 2.915, 19.312], [5.909, 7.223, 23.097], [8.296, 8.933, 18.06], [4.16, 5.82, 22.611], [6.067, 4.554, 20.486], [9.411, 8.654, 24.622], [7.659, 8.342, 22.804], [2.409, 0.598, 24.564], [7.494, 4.162, 18.472], [1.275, 6.918, 18.722], [4.162, -0.691, 24.189], [2.4, 7.396, 13.461], [0.884, 2.07, 16.975], [2.41, 5.848, 24.567], [0.66, 8.342, 22.801], [0.663, 5.821, 22.61], [0.177, 1.57, 18.819], [0.66, 3.092, 22.799], [5.91, 1.975, 23.092], [7.661, -0.692, 24.19], [2.408, 3.407, 24.618], [7.658, 5.822, 22.611], [1.39, 9.667, 18.509], [4.159, 0.571, 22.608], [7.66, 4.558, 24.19], [0.662, 0.57, 22.606], [9.41, 1.974, 23.091], [2.29, 9.716, 20.883], [5.911, 3.403, 24.621], [5.906, 1.746, 21.052], [4.16, 4.558, 24.192], [7.661, 0.57, 22.607], [1.542, 9.386, 16.454], [0.661, 4.558, 24.189], [9.41, 5.845, 24.564], [0.626, 0.344, 20.322], [4.16, 3.092, 22.804], [6.136, 9.727, 20.386], [9.41, 7.224, 23.096], [4.49, 1.314, 19.064], [4.163, 8.344, 22.8], [9.41, 0.594, 24.56], [10.436, 4.626, 13.915], [2.411, 7.224, 23.094], [4.346, 0.089, 20.505], [0.661, -0.691, 24.188], [7.58, 3.824, 11.528], [4.43, 5.768, 20.526], [4.622, 6.367, 18.508], [5.909, 8.652, 24.626], [9.172, 4.486, 20.742], [9.411, 3.405, 24.619], [2.236, 1.792, 20.719], [7.703, 5.942, 20.257], [5.318, 4.577, 14.785], [9.278, 3.068, 19.35], [5.911, 0.592, 24.559], [7.661, 3.092, 22.802], [5.907, 5.843, 24.567], [6.365, 5.91, 14.917], [7.028, 1.488, 9.966], [9.279, 1.919, 14.901], [3.38, 8.418, 16.701], [5.192, 2.41, 15.922], [9.717, 5.646, 18.623], [8.073, -0.117, 16.582], [3.376, 0.218, 13.067], [1.347, 3.476, 15.594], [6.713, 2.166, 11.454], [2.39, 2.616, 18.059], [9.11, -0.676, 19.67], [2.197, 8.325, 19.644], [5.154, 0.808, 16.392], [8.045, 3.81, 16.742], [1.439, 8.486, 14.71], [3.892, 2.361, 14.542], [3.445, 0.893, 11.371], [4.767, 8.0, 17.753], [7.585, 1.818, 19.118], [9.69, 3.201, 17.262], [6.972, 2.7, 15.69], [0.031, 0.236, 16.291], [3.734, 3.886, 19.942], [7.884, 5.343, 15.663], [0.085, 2.821, 14.035]]}, "run_times": ["melt and quench of 2 cells with the learned potential PET-MAD, 64 runs (170 atoms): 2,516 to 6,238 s each on 4 vCPUs (AMD EPYC, Intel Xeon).", "r²SCAN relaxation, 128 runs (170 atoms): 104 to 777 s each on 16 vCPUs (AMD EPYC, Intel Xeon).", "HSE06 single point, 4 runs (170 atoms): 717 to 987 s each on 16 vCPUs (AMD EPYC, Intel Xeon)."]}